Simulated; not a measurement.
{"formula": "RbK2In3F12", "space_group": "R-3m", "property": "effective masses", "method": {"name": "r²SCAN without spin–orbit coupling or phonons, as the bare bands' conductivity masses, averaged over each edge's carriers at 300 K", "program": "The DFT code and BoltzTraP2 26.3.1", "known_error": "We have no test on bands as narrow as its holes', whose masses depend strongly on the functional, and whose real carriers often hop as small polarons, while in our tests the electrons' masses of 12 semiconductors were 8% off HSE06's."}, "notes": ["A carrier's mass is the harmonic mean over directions.", "The distance to the next band is the least at one k-point, among the states within 0.1 eV of the edge.", "Coordinates of k are in the reciprocal axes of the conventional cell.", "The remaining notes are on the crystal's structure and ground state.", "The gap of a halide in r²SCAN is typically 25 to 35% too narrow, by our tests."], "caution": "Some of these results are doubtful; see the notes after them.", "values": {"electron_mass_mₑ": 0.65, "electron_masses_by_direction_mₑ": {"in the ab plane": 0.61, "along c": 0.74}, "electron_density_of_states_mass_mₑ": 0.64, "effective_density_of_conduction_states_at_300_K_per_cm3": 1.3e+19, "conduction_bottom_at": "Γ", "distance_to_the_next_conduction_band_eV": 2.9, "hole_mass_mₑ": 20, "hole_masses_by_direction_mₑ": {"in the ab plane": 24, "along c": 14}, "hole_density_of_states_mass_mₑ": 22, "effective_density_of_valence_states_at_300_K_per_cm3": 2.7e+21, "valence_top_at": "zone-boundary point k = (0.5, 0, 0.5)", "distance_to_the_next_valence_band_eV": 0.0}, "structure": {"cell": {"a": 7.955, "c": 18.263}, "sites": [["Rb", "3a", 0, 0, 0], ["K", "6c", 0, 0, 0.368], ["In", "9d", 0.5, 0, 0.5], ["F", "18h", 0.1273, 0.8727, 0.1451], ["F", "18h", 0.1384, 0.8616, 0.7253]], "relaxed_in": "r²SCAN", "starting_structure": "a calculated one from the Alexandria database"}, "ground_state": {"method": "r²SCAN", "program": "dft", "energy_above_hull_meV_per_atom": 46, "magnetic_order": "none"}, "notes_on_the_results": {"notes": ["The valence band comes within 0.02 eV of its top at Γ too.", "A check of the slopes at some points suggests that the interpolation makes the holes about 10% too heavy."]}, "run_times": {"this_property": ["r²SCAN single point with band energies (18 atoms, 3×3×3 k-mesh, bands at 28 k-points): 11 s on 4 vCPUs (Intel Xeon).", "r²SCAN single point with band energies, 4 runs (18 atoms, 3×3×3 k-mesh): from 10 s (bands at 41 k-points) to 34 s (bands at 320 k-points) on 16 vCPUs (Intel Xeon), summing to 87 s.", "BoltzTraP2, band interpolation and Boltzmann transport (18 atoms, 14 bands, 179 irreducible k-points): 7 s on 4 vCPUs (AMD EPYC).", "Together these used 24 vCPU-minutes."]}}